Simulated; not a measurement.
{"formula": "Li5CoN2Br", "space_group": "P4/mmm", "property": "relaxed structure and formation energy", "method": {"name": "r²SCAN", "program": "dft", "known_error": "On compounds other than oxides and halides in our tests, it missed measured formation enthalpies by 0.06 eV per atom and volumes by 1.6% on average. Its competing phases and elements may have used any of our builds. Put on one zero, their energies agreed within 0.13 meV per atom in nine of ten, but about one magnetic run in fifty ended in another state."}, "notes": ["A learned potential took the relaxation's first steps, and DFT finished it. No distortion of lower symmetry was looked for, except any that an order of spins or orbitals brings, so the crystal may be unstable against one.", "The hull is built from a list of measured and predicted phases of these elements, in the same method. Most of those were relaxed by a learned potential and then loosely by DFT, which in a few left the potential's cell as it was.", "In our tests the cohesive energies of 22 transition metals missed by 0.4 eV per atom on average, and a compound carries its elements' errors in proportion.", "A label such as Li1 counts that element's sites, in the structure's order.", "Our list of phases has no other structure of this formula, so none was compared.", "Its gap is called direct or indirect in the zone of the magnetic cell, which is twice as large as the crystal's primitive cell and folds its bands.", "r²SCAN can choose the wrong magnetic order, or give one to a crystal that really has none.", "r²SCAN puts the magnetic metals Cr, Fe and Co too low in energy beside many of their compounds, so this crystal's energy above the hull may be too high."], "caution": "Some of these results are doubtful; see the notes after them.", "values": {"formation_energy_eV_per_atom": -0.705, "energy_above_hull_meV_per_atom": 6, "cohesive_energy_eV_per_atom": 3.32, "band_gap_eV": 1.06, "gap_is_direct": true, "least_direct_gap_eV": 1.06, "density_g_per_cm3": 2.64, "volume_Å3_per_atom": 14.07, "magnetic_order": "antiferromagnetic", "kind_of_order_is_decided_in_this_method": true, "net_moment_μB_per_formula_unit": 0.0, "dimensions_of_bonding": 3, "is_polar": false, "nearest_neighbours_Å": {"Co–N": 1.77, "Li–N": 2.04, "Li–Br": 2.84}, "neighbours": {"Li1": "2 N at 2.05 Å (180° apart), 8 Li at 2.84 Å and 4 Br at 2.88 Å [LiN₂Br₄ octahedron]", "Li2": "2 N at 2.04 Å (176° apart), 2 Co at 2.74 Å, 6 Li (2 at 2.84 and 4 at 2.88 Å) and 2 Br at 2.84 Å", "Co": "2 N at 1.77 Å (180° apart)", "N": "1 Co at 1.77 Å and 5 Li (4 at 2.04 and 1 at 2.05 Å) [NCoLi₅ octahedron]", "Br": "12 Li (8 at 2.84 and 4 at 2.88 Å) [BrLi₁₂ cuboctahedron]"}, "lowest_mixture_of_other_formulas": [{"formula": "Li5NBr2", "space_group": "Immm", "share_of_atoms": 0.444, "formation_energy_eV_per_atom": -1.119, "structure_is_from": "the Materials Project"}, {"formula": "Li3CoN2", "space_group": "Ibam", "share_of_atoms": 0.429, "formation_energy_eV_per_atom": -0.403, "structure_is_by_analogy": true}, {"formula": "Li8CoN3", "space_group": "C2/m", "share_of_atoms": 0.095, "formation_energy_eV_per_atom": -0.441, "structure_is_by_analogy": true}, {"formula": "Co", "share_of_atoms": 0.032}], "energy_above_that_mixture_meV_per_atom": 6}, "structure": {"cell": {"a": 4.071, "c": 7.641}, "sites": [["Li", "1a", 0, 0, 0], ["Li", "4i", 0, 0.5, 0.2598], ["Co", "1b", 0, 0, 0.5], ["N", "2g", 0, 0, 0.2685], ["Br", "1c", 0.5, 0.5, 0]], "relaxed_in": "r²SCAN", "before_relaxation": {"source": "a calculated one from the Alexandria database", "space_group": "P4/mmm", "cell": {"a": 4.153, "c": 7.464}, "sites": [["Li", "1a", 0, 0, 0], ["Li", "4i", 0, 0.5, 0.2817], ["Co", "1b", 0, 0, 0.5], ["N", "2g", 0, 0, 0.2708], ["Br", "1c", 0.5, 0.5, 0]]}}, "notes_on_the_results": {"notes": ["Through its 2 N and 4 Br, Li1 shares faces with 8 Li, edges with 4 Li, and corners with 20 Li (Li–Br–Li 120 to 180°). Through its 2 N and 2 Br, Li2 shares faces with 2 Li, edges with 5 Li, and corners with 14 Li (Li–Br/N–Li 91 to 180°). That count leaves out Co.", "The formation energy is relative to bcc Li, ferromagnetic fcc Co (lower in r²SCAN than its usual form), N₂ molecules and solid Br₂.", "Without a U, the gap in r²SCAN of a compound with moments on an open d shell can be several times too narrow."]}, "run_times": {"relaxation_and_ground_state": ["The learned potential PET-OMat, first guess at the structure, which DFT may not use (9 atoms): 9 s on 4 vCPUs (AMD EPYC).", "r²SCAN single point, 20 runs: from 7 s (9 atoms, 294 k-points, light settings) to 29 s (18 atoms, 144 k-points, spin-polarised, light settings) on 4 vCPUs (Intel Xeon), summing to 5.5 min.", "r²SCAN single point, 10 runs (spin-polarised): from 4 s (18 atoms, 144 k-points, light settings) to 31 s (36 atoms, 90 k-points, light settings) on 16 vCPUs, summing to 2.1 min.", "r²SCAN relaxation, 3 runs (spin-polarised): from 5 s (9 atoms, 294 k-points, 6 steps) to 23 s (18 atoms, 72 k-points, 6 steps) on 16 vCPUs, summing to 33 s.", "r²SCAN relaxation (9 atoms, 128 k-points, spin-polarised, 8 steps): 28 s on 4 vCPUs (Intel Xeon).", "r²SCAN single point (9 atoms, 288 k-points, spin-polarised, light settings): 34 s on 4 vCPUs (Intel Xeon).", "r²SCAN single point with band energies, 2 runs (18 atoms, 200 k-points, spin-polarised): 6 s (bands at 3 k-points) and 13 s (bands at 39 k-points) on 16 vCPUs (Intel Xeon).", "Together these used 74 vCPU-minutes."]}}